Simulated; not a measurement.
{"formula": "FePt2Cu2", "space_group": "C2/m", "property": "magnetocrystalline anisotropy and orbital moments", "method": {"name": "r²SCAN with spin–orbit coupling, in the projected form, by second variation, summed by tetrahedra", "program": "dft", "known_error": "On 20 ferromagnetic metals in our tests, given their measured structures and orders, it had the measured easy direction for 16 and the anisotropy constant within a factor of two for 10, but another order can reverse its sign. r²SCAN has no unique form for spins that can tilt. On 60 random magnets with small cells, in the DFT code but with smearing, older PAW data and coarser k-meshes, the spin–orbit part in its multicollinear form, which we trust less, differed from the projected form's by a median of 21%, and had the other sign for 6. In the projected form, second variation came within 10% of self-consistent runs for 56 of the 58 of those that had both."}, "notes": ["The anisotropy field is 2K/M, the magnetic hardness is √(K/μ₀M²), and the bound on the energy product is for a coercivity as large as that field.", "With so heavy an element, second variation can be a third off a self-consistent result.", "The anisotropy is for 0 K, and includes the dipolar energy. We haven't tested the orbital moments against measurements.", "The remaining notes are on the crystal's structure and ground state.", "r²SCAN puts the magnetic metals Cr, Fe and Co too low in energy beside many of their compounds, so one that has been made can seem unstable, most of all where that element is among its competing phases.", "r²SCAN can give a metal moments that are too large, or that the real one lacks, and can choose the wrong order."], "values": {"anisotropy_constant_MJ_per_m3": 2.03, "anisotropy_energy_meV_per_magnetic_atom": 0.85, "easy_axis": "b", "hard_axis": "[0.08 0 1]", "direction_is_clear_of_the_k_point_error": true, "anisotropy_field_T": 7.7, "magnetic_hardness_parameter": 2.41, "bound_on_the_energy_product_kJ_per_m3": 88, "spin_magnetisation_T": 0.66, "orbital_moments_μB": {"spins along b": {"Fe": 0.05, "Pt": 0.062, "Cu": -0.001}, "spins along [1 0 0.86]": {"Fe": 0.075, "Pt": 0.068, "Cu": -0.003}}}, "structure": {"cell": {"a": 8.207, "b": 3.799, "c": 5.77, "beta": 132.18}, "sites": [["Fe", "2a", 0, 0, 0], ["Pt", "4i", 0.407, 0, 0.197], ["Cu", "4i", 0.1942, 0, 0.589]], "relaxed_in": "r²SCAN", "starting_structure": "a calculated one from the Alexandria database"}, "ground_state": {"method": "r²SCAN", "program": "dft", "energy_above_hull_meV_per_atom": 70, "magnetic_order": "ferromagnetic"}, "notes_on_the_results": {"notes": ["Spin–orbit coupling is added to the collinear state by second variation. In r²SCAN the spin moments within atomic spheres are Fe 3.36, Pt 0.26, Cu 0.03 μB.", "The easiest direction is b. Spins along [1 0 0.86] cost 0.85 meV per magnetic atom more, and along [0.08 0 1], the hardest, 1.71. The barrier between the first two is K = 2.03 MJ/m³, to within about 0.10 from the k-points and how they are summed.", "In meV per magnetic atom, the energy along [1 0 0.86] less that along b is made of +0.82 from spin–orbit coupling in second variation with smearing, +0.01 from removing the smearing and +0.01 from the dipolar fields between the atoms (without a sample's shape). Half the change in each element's spin–orbit energy is Fe −0.58, Pt +1.25, Cu +0.12. That splits what two elements cause together equally between them, and would add up to the first part if second order were exact.", "Orbital moments are means over a site's atoms, projected on orthogonalised (Löwdin) atomic orbitals, in second variation, and positive where parallel to the atom's spin.", "The dipolar part is summed over the spin density of the run without spin–orbit coupling. It leaves out each atom's field on itself, taking an atom to be all the points that lie nearest to it.", "In its projected form, r²SCAN sees the spin density only along the direction that is being tested, so a tilt of the spins away from that direction has no exchange field.", "The finest k-mesh has 16,200 points. The directions' energies are summed on it by tetrahedra, which have no smearing but converge more slowly with the k-mesh. The density, the spin and orbital moments and the elements' shares have a Gaussian smearing of 0.1 eV. The PAW data and the cutoff, of 627 eV, are the defaults of the DFT code."]}, "run_times": {"this_property": ["r²SCAN single point (5 atoms, 600 k-points, spin-polarised): 92 s on 4 vCPUs (Intel Xeon).", "NumPy and SciPy, dipolar sum over the spin density: 6 s on 4 vCPUs (Intel Xeon).", "r²SCAN single point with force-theorem magnetic anisotropy, continued from the converged state, 2 runs (5 atoms, 600 k-points, spin-polarised): 16 min (4,800-point k-mesh for the non-self-consistent bands) and 29 min (16,200-point k-mesh for the non-self-consistent bands) on 4 vCPUs (Intel Xeon).", "Together these used 3.1 vCPU-hours."]}}